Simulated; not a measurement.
{"material": "amorphous SiO₂/largely crystalline HfO₂ with an oxide layer of 50% Ba and 50% Ga", "family": "dipole layers between amorphous silica and largely crystalline hafnia", "design": {"dopant": "Ga", "codopant": "Ba", "share": 50}, "added_cations_1e14_per_cm2": {"Ba": 3.63, "Ga": 3.63}, "method": "Learned potentials made this structure. NEP89 quenched the two films, and PET-MAD relaxed them, and then, with every mass set to 25 u, melted the middle of the stack at 5000 K, held it at 3200 K for 4.5 ps, cooled it to 1400 K in 9 ps and then to 100 K, and relaxed it. r²SCAN at 500 eV (PAW, Γ point, dipole correction) then relaxed it for up to 12 steps, towards 0.12 eV/Å. Atoms tagged 0 stayed where the potentials put them, and those tagged 2 moved as one body. The undoped stacks' and crystalline oxides' values were calculated beforehand in the DFT code, with the same PAW files. A threshold shift is the vacuum step of a blank, which is the same stack with a layer of HfO₂, less this stack's.", "check_against_measurements": "This method missed its check: for six elements, differences between mean shifts were 0.32 V off, where 0.25 was allowed and predicting no change gives 0.44. That supports a large change's direction, and not its size. The other quantities are unchecked. No measured shift was compared for Ba. No measured shift was compared for Ga.", "limits": "There is no silicon channel, gate metal or fixed charge, and the layer was put at the interface by hand. The potentials have no explicit long-range electrostatics. PET-MAD's energies favour large dipoles more than r²SCAN's do, so it probably exaggerates differences between layers. The slab's free faces can set its gap. The melt's height is fixed by an assumed volume for each oxide, which the added thickness mostly repeats.", "note": "This is one small glass. Its step scatters from glass to glass by 0.6 to 1.2 V, depending on the layer, so only the mean of many is a prediction. A state's shares are as the DFT code divides it among the atoms, and another division would give other shares.", "zero_of_the_shifts": "The blank only adds HfO₂ to HfO₂, which should shift nothing, yet its vacuum step lies 0.26 ± 0.05 V from that of the stack with no layer, for an unknown cause. So the zero of these shifts is unsure by about that much, and those from the blank were mostly more negative than the measured ones.", "threshold_shift_of_all_cells_V": {"mean": -0.695, "standard_error": 0.082, "cells": 128, "mean_from_the_stack_with_no_layer": -0.43}, "r2SCAN": {"vacuum_step_hafnia_less_silica_eV": -1.161, "slab_gap_eV": 4.181, "highest_filled_state_shares": {"O": 0.95, "Si": 0.04, "Hf": 0.0, "Ga": 0.0, "Ba": 0.01}, "lowest_empty_state_shares": {"O": 0.58, "Si": 0.02, "Hf": 0.18, "Ga": 0.17, "Ba": 0.05}, "threshold_shift_V": -0.409, "largest_force_left_eV_per_angstrom": 0.089, "dopants": {"Ba": {"effective_coordination_number": 5.92, "oxygen_bond_angstrom": 2.769, "share_of_its_oxygens_on_Si": 0.76, "share_of_its_oxygens_on_Hf": 0.38}, "Ga": {"effective_coordination_number": 4.03, "oxygen_bond_angstrom": 1.871, "share_of_its_oxygens_on_Si": 0.13, "share_of_its_oxygens_on_Hf": 0.8}}, "Si_O_Si_bridges": 43, "oxygens_on_one_Si": 10, "O_O_bonds": 0}, "structure_from_the_learned_potentials": {"cell_angstrom": [10.5, 10.5, 29.0], "elements": "O Si Si O O Si Si O O Si O O O O O O Si Si O O O O O Si O O O O O Si O O Si Si Si O O O O O Si O Si O O Si O Si O O O O O O Si Si Si O Si O Si O O O O O Si Si Si O O O O O O O Hf O O Hf Hf O Hf O Hf O O Hf O O O Hf O O Hf O Hf O O Hf O O O O Hf O O O Hf Hf O O O Hf O Hf O Hf O O O Hf O Hf O Hf O O O Hf O O Hf O O Hf O Hf O O O Hf O O O Ga O O Ba O Ga O O O Ga Ga O Ba Ba O Ba O", "tags": "011101101001001000001100111100000101100011010011010001100011010011011000122121121211212112122221111211222212211222212111211221121211122122112122111111111111111111", "positions_angstrom": [[3.617, 1.126, 7.322], [7.659, 0.281, 11.905], [5.503, 2.207, 11.446], [8.394, 0.75, 10.499], [2.63, 7.328, 5.495], [6.936, 6.033, 11.715], [1.414, 1.262, 10.748], [6.095, 4.151, 5.732], [1.581, 7.887, 12.526], [1.507, 3.139, 6.118], [9.418, 0.23, 5.949], [2.01, 8.182, 9.931], [2.141, 4.634, 5.879], [0.182, 6.115, 5.941], [6.153, 2.882, 10.08], [10.441, 2.784, 5.786], [6.279, 2.517, 5.923], [1.749, 6.162, 6.271], [7.219, 9.412, 6.801], [8.988, 1.961, 7.872], [1.283, 10.223, 11.32], [6.852, 1.66, 12.348], [2.459, 2.173, 5.222], [8.832, 9.543, 6.902], [6.952, 4.448, 12.21], [10.122, 8.036, 10.643], [8.214, 6.329, 10.819], [10.162, 0.611, 15.015], [9.32, 8.074, 6.506], [2.61, 7.685, 8.591], [4.846, 8.746, 6.262], [6.202, 2.205, 7.522], [6.778, 5.261, 6.723], [5.018, 9.88, 11.8], [9.443, 6.507, 6.877], [0.163, 1.446, 9.708], [4.468, 3.134, 12.169], [1.699, 2.822, 7.713], [9.465, 6.393, 8.509], [7.808, 2.2, 5.471], [9.016, 9.975, 14.717], [5.632, 6.398, 10.828], [3.26, 8.761, 6.039], [4.405, 8.658, 10.902], [5.09, 1.649, 5.206], [9.194, 1.832, 6.247], [2.703, 1.652, 9.789], [1.083, 8.557, 11.194], [9.324, 9.931, 8.4], [0.151, 5.345, 10.693], [3.969, 6.852, 8.905], [2.619, 8.9, 7.516], [6.53, 4.688, 8.223], [6.65, 9.545, 11.728], [7.06, 4.916, 13.836], [3.077, 2.262, 8.349], [6.088, 8.315, 7.168], [6.265, 6.781, 6.678], [9.709, 6.518, 10.144], [1.308, 2.374, 11.875], [3.602, 1.123, 5.691], [6.112, 4.234, 14.907], [8.343, 5.433, 6.378], [1.749, 6.509, 7.879], [4.904, 0.764, 10.948], [7.87, 10.105, 15.89], [5.746, 3.326, 8.6], [9.293, 0.885, 9.109], [5.06, 7.595, 9.891], [5.972, 8.356, 8.801], [3.092, 10.142, 5.188], [4.138, 3.494, 8.449], [8.89, 6.083, 16.552], [0.297, 7.989, 21.788], [0.346, 9.74, 23.743], [9.468, 2.653, 19.66], [1.712, 9.739, 22.268], [6.697, 6.344, 20.065], [4.105, 6.277, 20.082], [6.96, 2.732, 22.286], [7.722, 6.403, 18.228], [5.549, 0.987, 21.798], [10.11, 1.718, 16.629], [1.394, 4.305, 18.176], [9.552, 4.483, 23.378], [1.066, 9.355, 17.021], [8.404, 9.736, 23.808], [0.191, 4.34, 19.75], [4.03, 3.065, 16.385], [8.072, 4.482, 22.0], [6.886, 6.507, 13.306], [6.96, 6.233, 22.286], [3.147, 9.737, 23.802], [8.406, 6.236, 23.808], [1.711, 2.738, 22.265], [6.824, 9.697, 20.011], [5.139, 8.005, 19.776], [6.196, 8.023, 17.891], [8.443, 2.959, 16.978], [6.964, 9.734, 22.282], [1.496, 9.968, 19.902], [4.215, 9.773, 19.842], [5.59, 2.732, 23.759], [5.545, 4.482, 21.8], [1.71, 6.239, 22.268], [2.826, 7.989, 21.984], [3.883, 4.798, 18.117], [8.075, 7.984, 21.995], [9.55, 7.985, 23.378], [2.441, 6.141, 18.508], [3.498, 7.916, 18.274], [5.546, 7.978, 21.799], [8.405, 2.732, 23.812], [9.552, 0.986, 23.377], [5.591, 6.231, 23.759], [5.229, 1.036, 19.607], [0.295, 4.488, 21.787], [7.643, 9.87, 18.101], [3.944, 9.55, 16.296], [8.877, 8.121, 18.162], [0.348, 2.738, 23.744], [2.92, 2.885, 18.058], [6.696, 2.876, 20.032], [4.293, 4.486, 23.38], [5.59, 9.735, 23.749], [2.653, 9.816, 18.178], [4.194, 2.86, 19.706], [2.829, 0.986, 21.982], [0.193, 3.352, 15.75], [4.294, 7.985, 23.38], [9.319, 0.439, 18.292], [1.301, 6.086, 20.111], [0.26, 1.048, 19.687], [2.825, 4.491, 21.984], [0.346, 6.236, 23.745], [10.286, 7.854, 16.698], [0.3, 0.992, 21.786], [4.295, 0.985, 23.379], [1.475, 2.67, 20.175], [8.898, 5.023, 19.067], [8.077, 0.985, 21.992], [5.248, 4.626, 19.699], [3.148, 2.738, 23.795], [3.148, 6.239, 23.8], [9.782, 8.55, 14.867], [5.019, 4.658, 16.369], [1.263, 6.668, 17.0], [8.596, 4.516, 14.178], [2.08, 9.596, 14.218], [4.582, 6.364, 15.907], [4.658, 7.947, 16.652], [6.413, 4.756, 17.901], [8.606, 10.383, 13.165], [3.71, 1.005, 18.146], [7.958, 3.283, 18.744], [9.237, 4.413, 15.896], [6.385, 0.905, 17.983], [5.454, 1.15, 15.313], [2.707, 4.662, 11.277], [1.22, 1.515, 17.837], [9.444, 3.377, 11.885], [4.456, 10.047, 13.27]]}, "structure_after_r2SCAN": {"cell_angstrom": [10.5, 10.5, 29.0], "elements": "O Si Si O O Si Si O O Si O O O O O O Si Si O O O O O Si O O O O O Si O O Si Si Si O O O O O Si O Si O O Si O Si O O O O O O Si Si Si O Si O Si O O O O O Si Si Si O O O O O O O Hf O O Hf Hf O Hf O Hf O O Hf O O O Hf O O Hf O Hf O O Hf O O O O Hf O O O Hf Hf O O O Hf O Hf O Hf O O O Hf O Hf O Hf O O O Hf O O Hf O O Hf O Hf O O O Hf O O O Ga O O Ba O Ga O O O Ga Ga O Ba Ba O Ba O", "tags": "011101101001001000001100111100000101100011010011010001100011010011011000122121121211212112122221111211222212211222212111211221121211122122112122111111111111111111", "positions_angstrom": [[3.617, 1.126, 7.322], [7.689, 0.417, 11.768], [5.483, 2.242, 11.442], [8.265, 0.915, 10.327], [2.63, 7.328, 5.495], [7.007, 6.138, 11.6], [1.431, 1.277, 10.748], [6.095, 4.151, 5.732], [1.661, 7.897, 12.535], [1.507, 3.139, 6.118], [9.418, 0.23, 5.949], [2.047, 8.24, 9.926], [2.141, 4.634, 5.879], [0.182, 6.115, 5.941], [6.105, 2.999, 10.125], [10.441, 2.784, 5.786], [6.279, 2.517, 5.923], [1.749, 6.162, 6.271], [7.219, 9.412, 6.801], [8.988, 1.961, 7.872], [1.331, 10.241, 11.349], [6.86, 1.743, 12.306], [2.459, 2.173, 5.222], [8.832, 9.543, 6.902], [7.032, 4.594, 12.209], [10.174, 8.07, 10.648], [8.28, 6.326, 10.692], [10.317, 1.272, 14.638], [9.32, 8.074, 6.506], [2.61, 7.685, 8.591], [4.846, 8.746, 6.262], [6.202, 2.205, 7.522], [6.778, 5.261, 6.723], [5.134, 9.924, 11.723], [9.443, 6.507, 6.877], [0.145, 1.418, 9.747], [4.492, 3.039, 12.373], [1.699, 2.822, 7.713], [9.465, 6.393, 8.509], [7.808, 2.2, 5.471], [9.251, 10.552, 14.442], [5.673, 6.412, 10.765], [3.26, 8.761, 6.039], [4.469, 8.681, 10.91], [5.09, 1.649, 5.206], [9.194, 1.832, 6.247], [2.701, 1.604, 9.772], [1.138, 8.57, 11.209], [9.324, 9.931, 8.4], [0.258, 5.422, 10.713], [3.969, 6.852, 8.905], [2.619, 8.9, 7.516], [6.53, 4.688, 8.223], [6.766, 9.616, 11.652], [7.351, 5.25, 13.724], [3.077, 2.262, 8.349], [6.088, 8.315, 7.168], [6.265, 6.781, 6.678], [9.796, 6.557, 10.119], [1.294, 2.386, 11.884], [3.602, 1.123, 5.691], [6.446, 4.658, 14.872], [8.343, 5.433, 6.378], [1.749, 6.509, 7.879], [4.975, 0.8, 10.85], [8.085, 10.695, 15.574], [5.746, 3.326, 8.6], [9.299, 0.895, 9.069], [5.049, 7.597, 9.871], [5.972, 8.356, 8.801], [3.092, 10.142, 5.188], [4.138, 3.494, 8.449], [9.303, 6.776, 16.23], [0.628, 8.816, 21.398], [0.677, 10.567, 23.353], [9.792, 3.435, 19.365], [2.042, 10.566, 21.878], [7.023, 7.162, 19.677], [4.428, 7.059, 19.712], [7.291, 3.559, 21.897], [8.022, 7.152, 17.847], [5.88, 1.814, 21.408], [10.472, 2.418, 16.225], [1.658, 5.117, 17.774], [9.883, 5.31, 22.989], [1.337, 10.138, 16.733], [8.735, 10.563, 23.418], [0.496, 5.142, 19.379], [4.08, 3.896, 15.941], [8.403, 5.309, 21.61], [7.073, 6.775, 13.121], [7.291, 7.06, 21.896], [3.478, 10.564, 23.413], [8.737, 7.063, 23.418], [2.042, 3.565, 21.876], [7.129, 10.504, 19.63], [5.455, 8.789, 19.399], [6.497, 8.786, 17.495], [8.937, 3.734, 16.68], [7.294, 10.561, 21.892], [1.833, 10.784, 19.562], [4.536, 10.572, 19.438], [5.921, 3.559, 23.369], [5.876, 5.309, 21.41], [2.041, 7.066, 21.878], [3.157, 8.816, 21.594], [4.192, 5.562, 17.761], [8.406, 8.811, 21.605], [9.881, 8.812, 22.988], [2.766, 6.918, 18.133], [3.823, 8.683, 17.921], [5.877, 8.805, 21.41], [8.736, 3.559, 23.422], [9.883, 1.812, 22.987], [5.922, 7.058, 23.369], [5.561, 1.832, 19.214], [0.626, 5.314, 21.397], [7.951, 10.64, 17.724], [4.182, 10.285, 15.994], [9.169, 8.864, 17.849], [0.678, 3.565, 23.354], [3.175, 3.66, 17.71], [7.025, 3.672, 19.658], [4.624, 5.313, 22.991], [5.921, 10.562, 23.36], [2.999, 10.606, 17.825], [4.522, 3.646, 19.321], [3.16, 1.813, 21.592], [0.648, 4.008, 15.282], [4.625, 8.812, 22.991], [9.634, 1.22, 17.907], [1.598, 6.904, 19.707], [0.579, 1.836, 19.31], [3.156, 5.318, 21.594], [0.677, 7.063, 23.355], [10.623, 8.574, 16.45], [0.631, 1.819, 21.396], [4.626, 1.812, 22.989], [1.808, 3.483, 19.769], [9.191, 5.8, 18.742], [8.408, 1.812, 21.602], [5.573, 5.406, 19.335], [3.479, 3.564, 23.405], [3.479, 7.066, 23.41], [10.084, 9.178, 14.641], [5.236, 5.392, 16.068], [1.693, 7.473, 16.558], [8.918, 4.935, 13.93], [2.286, 9.906, 14.001], [4.902, 7.099, 15.51], [4.963, 8.688, 16.273], [6.714, 5.53, 17.544], [8.835, 10.694, 12.87], [4.047, 1.81, 17.731], [8.316, 4.044, 18.399], [9.728, 5.128, 15.568], [6.722, 1.703, 17.596], [5.513, 1.866, 14.958], [2.473, 4.734, 12.28], [1.543, 2.269, 17.473], [9.392, 3.427, 11.588], [4.639, 10.168, 13.199]]}, "run_times": ["melt and quench of 2 cells with the learned potential PET-MAD, 64 runs (162 atoms): 2,363 to 5,085 s each on 4 vCPUs (AMD EPYC, Intel Xeon).", "r²SCAN relaxation, 128 runs (162 atoms): 105 to 721 s each on 16 vCPUs (AMD EPYC, Intel Xeon).", "HSE06 single point, 4 runs (162 atoms): 420 to 1,134 s each on 16 vCPUs (AMD EPYC, Intel Xeon)."]}